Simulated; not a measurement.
{"formula": "Ag12Zn3Ga", "space_group": "P4/mmm", "property": "electric field gradients and quadrupole couplings", "method": {"name": "r²SCAN", "program": "dft", "known_error": "In our tests on 74 crystals, 83 quadrupole couplings of various elements lay typically 10% from the measured ones, and within 25% four times in five, though small ones can be far off."}, "caution": "Some of these results are doubtful; see the notes after them.", "structure": {"cell": {"a": 4.051, "c": 16.172}, "sites": [["Ag", "1a", 0, 0, 0], ["Ag", "1b", 0, 0, 0.5], ["Ag", "2g", 0, 0, 0.2484], ["Ag", "4i", 0, 0.5, 0.1241], ["Ag", "4i", 0, 0.5, 0.373], ["Zn", "1c", 0.5, 0.5, 0], ["Zn", "2h", 0.5, 0.5, 0.2483], ["Ga", "1d", 0.5, 0.5, 0.5]], "relaxed_in": "r²SCAN", "starting_structure": "a calculated one from the Alexandria database"}, "values": {"sites": null}, "ground_state": {"method": "r²SCAN", "program": "dft", "energy_above_hull_meV_per_atom": 24, "magnetic_order": "none"}, "notes_on_the_results": {"notes": ["The gradients are for atoms at rest. Vzz is the tensor's principal value of largest size, in 10²¹ V/m², and η its asymmetry. C_Q is the size of eQVzz/h, for ⁶⁹Ga, which has spin 3/2 and Q = +171 mb (Stone, IAEA, INDC(NDS)-0833, 2021). A site's number counts its element's sites in the structure's order. None is given as a value, since a gradient at Ga didn't settle.", "The gradient at Ga didn't settle, since its Vzz of about −0.45 changes by 0.30 on a coarser mesh of k-points.", "Vzz at other sites: Ag1 −3.36, Ag2 −3.74, Ag3 −3.28, Ag4 −3.46, Ag5 −3.22, Zn1 +0.12, Zn2 +0.14. Vzz at Zn is unsure, since it changes much with the k-points.", "At another element's site that isn't called unsure, a coarser mesh of k-points may change the gradient by up to a quarter, or by 0.04 × 10²¹ V/m² where it is small."]}, "run_times": {"this_property": ["r²SCAN single point with electric field gradients (16 atoms, 726 k-points): 13 s on 16 vCPUs (AMD EPYC).", "r²SCAN single point with electric field gradients (16 atoms, 324 k-points): 52 s on 4 vCPUs (Intel Xeon).", "Together these used 6.9 vCPU-minutes."]}}